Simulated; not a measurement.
{"formula": "CsH", "space_group": "Pm-3m", "property": "relaxed structure and formation energy", "method": {"name": "r²SCAN+rVV10", "program": "dft"}, "notes": ["A learned potential took the relaxation's first steps, and DFT finished it. No distortion of lower symmetry was looked for, except any that an order of spins or orbitals brings, so the crystal may be unstable against one.", "The hull is built from a list of measured and predicted phases of these elements, in the same method. Most of those were relaxed by a learned potential and then loosely by DFT, which in a few left the potential's cell as it was.", "The formation energy leaves out zero-point energy, which matters with so much hydrogen.", "The formation energy is relative to bcc Cs and H₂ molecules.", "The gap in r²SCAN+rVV10 is typically 20 to 30% too narrow, by our tests."], "values": {"formation_energy_eV_per_atom": -0.3, "energy_above_hull_meV_per_atom": 0, "cohesive_energy_eV_per_atom": 1.86, "band_gap_eV": 3.13, "gap_is_direct": true, "least_direct_gap_eV": 3.13, "density_g_per_cm3": 4.17, "volume_Å3_per_atom": 26.65, "magnetic_order": "none", "dimensions_of_bonding": 3, "is_polar": false, "nearest_neighbours_Å": {"Cs–H": 3.26}, "neighbours": {"Cs": "8 H at 3.26 Å [CsH₈ cube]", "H": "8 Cs at 3.26 Å"}, "shortest_distances_of_other_pairs_Å": {"Cs–Cs": 3.76}, "lowest_mixture_of_other_formulas": [{"formula": "Cs6H5", "space_group": "C2/m", "share_of_atoms": 0.917, "formation_energy_eV_per_atom": -0.24, "structure_is_from": "Alexandria"}, {"formula": "H2", "space_group": "I4/mmm", "share_of_atoms": 0.083, "formation_energy_eV_per_atom": -0.004, "structure_is_from": "the Materials Project"}], "energy_above_that_mixture_meV_per_atom": -80}, "measured": ["Measured on CsH (Fm-3m): band gap 4.4 eV (at zero pressure).", "Measured on CsH (Fm-3m): cohesive energy 82 kcal/mol.", "Measured on CsH (Fm-3m): cohesive energy 82 kcal/mol (atomization energy per formula unit).", "Measured on CsH (Fm-3m): cohesive energy 82.7 kcal/mol, or 1.79 eV per atom (298 K).", "Measured on CsH (Fm-3m): density 3410 kg/m³ (298 K).", "Measured on CsH (cubic, Fm-3m): density 3.41 g/cm³.", "Measured on CsH (rock salt, Fm-3m): density 3.42 g/cm³ (direct determination).", "Measured on CsH (Fm-3m): formation enthalpy -12 kcal/mol, or -0.26 eV/atom (298 K).", "Measured on CsH (fcc, Fm-3m): formation enthalpy -54.21 kJ/mol.", "Measured on CsH (cubic, Fm-3m): formation enthalpy -50 kJ/mol.", "Measured on CsH (Fm-3m): volume 32.40 Å³/atom (diffraction)."], "structure": {"cell": {"a": 3.763}, "sites": [["Cs", "1a", 0, 0, 0], ["H", "1b", 0.5, 0.5, 0.5]], "relaxed_in": "r²SCAN+rVV10", "before_relaxation": {"source": "a calculated one from the Materials Project", "space_group": "Pm-3m", "cell": {"a": 3.818}, "sites": [["Cs", "1a", 0, 0, 0], ["H", "1b", 0.5, 0.5, 0.5]]}}, "notes_on_the_results": {"notes": ["Another structure of this formula, a measured one (COD 9008622) in space group Fm-3m, lies 7 meV per atom above the crystal.", "The relaxed crystal is itself among the listed phases, one from the Materials Project, and the Materials Project or the COD lists a sample in its space group.", "No moments survive from a start with parallel spins.", "The band gap is direct, at R."], "on_the_method": {"known_error": "On compounds with a large volume per atom in our tests, it missed measured formation enthalpies by 0.06 eV per atom and volumes by 1.7% on average. Its competing phases and elements may have used any of our builds. Put on one zero, their energies agreed within 0.13 meV per atom in nine of ten, but about one magnetic run in fifty ended in another state."}}, "run_times": {"relaxation_and_ground_state": ["r²SCAN+rVV10 single point (2 atoms, 256 k-points, spin-polarised): 5 s on 4 vCPUs (AMD EPYC).", "r²SCAN+rVV10 relaxation, 2 runs (2 atoms): 5 s (686 k-points, 2 steps) and 7 s (256 k-points, 6 steps) on 4 vCPUs (AMD EPYC).", "r²SCAN+rVV10 single point with band energies, 4 runs (2 atoms, 256 k-points): from 4 s (bands at 72 k-points) to 5 s (bands at 10 k-points) on 4 vCPUs (AMD EPYC), summing to 18 s.", "Together these used 2.3 vCPU-minutes."]}}